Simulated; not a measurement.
{"formula": "Ni2FeAsO6", "space_group": "R3", "property": "band gap", "method": {"name": "HSE06, without phonons or spin–orbit coupling", "program": "dft", "known_error": "In our tests on 44 magnetic insulators of 3d metals, HSE06 missed the measured gap, mostly an edge of absorption, by 0.7 eV on average, and was usually too wide."}, "notes": ["Whether the gap is direct is judged in the zone of the magnetic cell, which is twice as large as the crystal's primitive cell and folds its bands.", "Excitations within a partly filled d shell can absorb light far below this gap.", "The remaining notes are on the crystal's structure and ground state.", "r²SCAN+U can choose the wrong magnetic order, or give one to a crystal that really has none."], "structure": {"cell": {"a": 4.999, "c": 13.476}, "sites": [["Ni", "3a", 0, 0, 0], ["Ni", "3a", 0, 0, 0.4916], ["Fe", "3a", 0, 0, 0.2058], ["As", "3a", 0, 0, 0.6962], ["O", "9b", 0.0045, 0.3729, 0.4297], ["O", "9b", 0.0498, 0.6813, 0.2712]], "relaxed_in": "r²SCAN+U (U = 2.4 eV on Ni and 2.5 eV on Fe)", "starting_structure": "a calculated one from the Alexandria database"}, "values": {"band_gap_eV": 3.09, "gap_type": "direct", "least_direct_gap_eV": 3.09, "sizes_of_the_largest_moments_within_atomic_spheres_μB": {"Fe": 3.97, "Ni": 1.71, "O": 0.13}}, "ground_state": {"method": "r²SCAN+U", "program": "dft", "energy_above_hull_meV_per_atom": 53, "band_gap_eV": 2.13, "magnetic_order": "antiferromagnetic"}, "run_times": {"this_property": ["HSE06 single point with band energies (20 atoms, 49 k-points, bands at 8 k-points, spin-polarised): 1.7 min on 16 vCPUs (AMD EPYC)."]}}